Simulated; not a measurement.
{"formula": "Ti5Fe4Au", "space_group": "P4/mmm", "property": "relaxed structure and formation energy", "method": {"name": "r²SCAN", "program": "dft", "known_error": "On magnetic metals in our tests, it missed measured formation enthalpies by 0.08 eV per atom and volumes by 2% on average. Its competing phases and elements may have used any of our builds. Put on one zero, their energies agreed within 0.13 meV per atom in nine of ten, but about one magnetic run in fifty ended in another state."}, "notes": ["A learned potential took the relaxation's first steps, and DFT finished it. No distortion of lower symmetry was looked for, except any that an order of spins or orbitals brings, so the crystal may be unstable against one.", "The values with spin–orbit coupling rest on a further run, with no atom moved and the spins started along c. All the others leave it out.", "The hull is built from a list of measured and predicted phases of these elements, in the same method. Most of those were relaxed by a learned potential and then loosely by DFT, which in a few left the potential's cell as it was.", "In our tests the cohesive energies of 22 transition metals missed by 0.4 eV per atom on average, and a compound carries its elements' errors in proportion.", "The states at the Fermi level are averaged over about 0.1 eV.", "A label such as Ti1 counts that element's sites, in the structure's order.", "The formation energy is relative to ω-Ti (lower in r²SCAN than its usual form), ferromagnetic bcc Fe and fcc Au.", "Our list of phases has no other structure of this formula, so none was compared.", "r²SCAN puts the magnetic metals Cr, Fe and Co too low in energy beside many of their compounds, so one that has been made can seem unstable, most of all where that element is among its competing phases. In our tests, the formation energies of CoSb, Co₂P, Zr₂Co, HfCo₂, FeGe, FeSi and Cr₃Si lay about 0.1 to 0.2 eV per atom above measured ones, but those of Pt's alloys with Cr or Fe (CrPt₃, FePt, FePt₃ and Fe₃Pt) lay about as far below.", "r²SCAN can give a metal moments that are too large, or that the real one lacks, and can choose the wrong order."], "values": {"formation_energy_eV_per_atom": -0.255, "energy_above_hull_meV_per_atom": 30, "cohesive_energy_eV_per_atom": 4.81, "band_gap_eV": 0.0, "states_at_fermi_level_per_eV_per_atom": 0.67, "unenhanced_sommerfeld_coefficient_mJ_per_K2_per_mol_of_atoms": 1.59, "density_g_per_cm3": 7.72, "volume_Å3_per_atom": 14.19, "magnetic_order": "antiferromagnetic", "kind_of_order_is_decided_in_this_method": true, "net_moment_μB_per_formula_unit": 0.0, "formation_energy_with_spin_orbit_eV_per_atom": -0.263, "band_gap_with_spin_orbit_eV": 0.0, "states_at_fermi_level_with_spin_orbit_per_eV_per_atom": 0.68, "dimensions_of_bonding": 3, "is_polar": false, "nearest_neighbours_Å": {"Ti–Fe": 2.55, "Ti–Au": 2.85}, "neighbours": {"Ti1": "8 Fe at 2.60 Å and 6 Ti (2 at 2.97 and 4 at 3.01 Å)", "Ti2": "8 Fe (4 at 2.59 and 4 at 2.63 Å) and 6 Ti (1 at 2.95, 1 at 2.97 and 4 at 3.01 Å)", "Ti3": "4 Fe at 2.55 Å, 4 Au at 2.85 Å and 5 Ti (1 at 2.95 and 4 at 3.01 Å)", "Fe1": "8 Ti (4 at 2.59 and 4 at 2.60 Å) and 6 Fe (1 at 2.99, 4 at 3.01 and 1 at 3.02 Å)", "Fe2": "8 Ti (4 at 2.55 and 4 at 2.63 Å) and 5 Fe (4 at 3.01 and 1 at 3.02 Å)", "Au": "8 Ti at 2.85 Å and 4 Au at 3.01 Å"}, "shortest_distances_of_other_pairs_Å": {"Fe–Au": 3.3}, "lowest_mixture_of_other_formulas": [{"formula": "TiFe2", "space_group": "Fd-3m", "share_of_atoms": 0.6, "formation_energy_eV_per_atom": -0.218, "structure_is_by_analogy": true}, {"formula": "Ti3Au", "space_group": "Pm-3n", "share_of_atoms": 0.4, "formation_energy_eV_per_atom": -0.387, "structure_is_from": "the Materials Project"}], "energy_above_that_mixture_meV_per_atom": 30}, "structure": {"cell": {"a": 3.013, "c": 15.631}, "sites": [["Ti", "1a", 0, 0, 0], ["Ti", "2g", 0, 0, 0.1902], ["Ti", "2g", 0, 0, 0.379], ["Fe", "2h", 0.5, 0.5, 0.0957], ["Fe", "2h", 0.5, 0.5, 0.289], ["Au", "1d", 0.5, 0.5, 0.5]], "relaxed_in": "r²SCAN", "before_relaxation": {"source": "a calculated one from the Alexandria database", "space_group": "P4/mmm", "cell": {"a": 2.936, "c": 15.966}, "sites": [["Ti", "1a", 0, 0, 0], ["Ti", "2g", 0, 0, 0.1857], ["Ti", "2g", 0, 0, 0.3726], ["Fe", "2h", 0.5, 0.5, 0.0926], ["Fe", "2h", 0.5, 0.5, 0.279], ["Au", "1d", 0.5, 0.5, 0.5]]}}, "notes_on_the_results": {"notes": ["The TiFe₂ in the mixture lies 7 meV per atom below a measured form, which is in space group P6_3/mmc (COD 1539904)."]}, "run_times": {"relaxation_and_ground_state": ["The learned potential PET-OMat, first guess at the structure, which DFT may not use (10 atoms): 8 s on 4 vCPUs (AMD EPYC).", "r²SCAN single point, 4 runs (10 atoms, spin-polarised): from 39 s (64 k-points) to 74 s (392 k-points, light settings) on 4 vCPUs (AMD EPYC), summing to 3.8 min.", "r²SCAN relaxation, 6 runs: from 12 s (10 atoms, 324 k-points, 6 steps) to 2.4 min (20 atoms, 338 k-points, spin-polarised, 13 steps) on 16 vCPUs (AMD EPYC), summing to 5.7 min.", "r²SCAN single point, 69 runs (10 atoms, light settings): from 12 s (324 k-points) to 97 s (324 k-points, spin-polarised) on 4 vCPUs (AMD EPYC), summing to 58 min.", "r²SCAN single point, 16 runs (spin-polarised): from 14 s (20 atoms, 162 k-points, light settings) to 44 s (20 atoms, 338 k-points) on 16 vCPUs (AMD EPYC), summing to 6.1 min.", "r²SCAN relaxation (20 atoms, 243 k-points, spin-polarised, 6 steps): 2.7 min on 16 vCPUs (AMD EPYC).", "r²SCAN single point with band energies (20 atoms, 338 k-points, bands at 126 k-points, spin-polarised): 63 s on 16 vCPUs (AMD EPYC).", "r²SCAN single point with density of states (20 atoms, 98 k-points, 784-point k-mesh for the density of states, spin-polarised): 30 s on 16 vCPUs (AMD EPYC).", "r²SCAN+SOC single point with density of states (20 atoms, 98 k-points, 784-point k-mesh for the density of states): 1.9 min on 16 vCPUs (AMD EPYC).", "Together these used 8.9 vCPU-hours."]}}